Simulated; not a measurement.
{"formula": "K2MgSiSe4", "space_group": "I-42m", "property": "refractive index and optical absorption", "method": {"name": "r²SCAN+rVV10 by independent particles, moved to HSE06's gap, without excitons, local fields, phonons or spin–orbit coupling", "program": "dft", "known_error": "In our tests on 54 crystals with direct gaps over 1.2 eV, it missed the refractive index measured below the gap by 3% on average, while Abbe numbers were about a quarter too high, and absorption near the edge was often only half the measured."}, "notes": ["The onsets share the error of HSE06's gap. In our tests on 150 semiconductors to which it gave 1 to 4 eV, HSE06 missed the measured gap by 0.3 eV on average, and was up to about 1 eV too narrow in ionic ones.", "Coordinates of k are in the reciprocal axes of the conventional cell.", "The remaining notes are on the crystal's structure and ground state.", "The gap in r²SCAN+rVV10 is typically 20 to 30% too narrow, by our tests."], "values": {"refractive_index_at_long_wavelengths": 2.16, "electronic_permittivity": 4.67, "refractive_index_at_589_nm": 2.25, "refractive_index_at_589_nm_by_polarisation": {"across c": 2.21, "along c": 2.33}, "birefringence_at_long_wavelengths": 0.103, "birefringence_at_589_nm": 0.118, "abbe_number": 19, "onset_of_direct_absorption_at_1_per_μm_eV": 4.15, "onset_above_band_gap_eV": 0.44, "onset_of_direct_absorption_at_10_per_μm_eV": 4.5, "direct_absorption_at_589_nm_per_μm": 0, "efficiency_of_an_ideal_solar_cell_0.5_μm_thick_by_direct_absorption_percent": 0.0}, "structure": {"cell": {"a": 7.957, "c": 6.565}, "sites": [["K", "4c", 0, 0.5, 0], ["Mg", "2a", 0, 0, 0], ["Si", "2b", 0, 0, 0.5], ["Se", "8i", 0.1607, 0.1607, 0.2836]], "relaxed_in": "r²SCAN+rVV10", "starting_structure": "a calculated one, made by putting other elements into a structure from the Materials Project or the Crystallography Open Database and relaxing it with the learned potential PET-OMat"}, "ground_state": {"method": "r²SCAN+rVV10", "program": "dft", "energy_above_hull_meV_per_atom": 0, "magnetic_order": "none"}, "notes_on_the_results": {"notes": ["Every transition is moved up by 0.54 eV, which makes the least direct gap 3.71 eV, as in HSE06. That is also its band gap.", "The transition across r²SCAN+rVV10's least direct gap, at the zone-boundary point k = (1, 0, 0), is forbidden or nearly so: its Kane energy 2|p|²/m is under 0.01 eV. The first transition at that point whose mean Kane energy is 1 eV or more lies 1.61 eV higher.", "Direct absorption that is under 1 per μm, but can still matter in a thick piece, begins at the least direct gap of 3.71 eV.", "Some polarisation reaches 1 per μm at 4.14 eV, and at 4.36 eV all of them do, a spread of 0.22 eV. By axis, it is first reached at 4.14 eV across c and 4.36 eV along c.", "Up to 11 eV, the mean ε₂, smoothed by 0.1 eV, has peaks of 8.9 at 6.5 eV, 8.7 at 7.2 eV and 8.6 at 7.7 eV."]}, "run_times": {"this_property": ["HSE06 single point with band energies (8 atoms, 3×3×3 k-mesh, bands at 5 k-points): 14 s on 16 vCPUs (AMD EPYC).", "r²SCAN+rVV10 single point with independent-particle optics (8 atoms, 5×5×5 k-mesh, 87 bands, k·p interpolation between the k-points): 51 s on 4 vCPUs (AMD EPYC).", "r²SCAN+rVV10 single point with independent-particle optics (8 atoms, 5×5×5 k-mesh, 1 k-point for the optics, 17 empty bands): 25 s on 4 vCPUs (AMD EPYC).", "Together these used 8.8 vCPU-minutes."]}}